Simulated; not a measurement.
{"formula": "Ca2Ge", "space_group": "Fm-3m", "property": "point defect", "of": {"defect": "Cr on Ca's site"}, "method": {"name": "r²SCAN supercell at one k-point, searched from several starting structures in PBEsol, corrected for its size, and set against HSE06's band edges", "program": "VASP 6.6.1, with our DFT code for the band edges and the permittivity, and pydefect 0.10.1 for the correction", "known_error": "Twenty-nine levels of Ti to Cu, nearly all in tetrahedral semiconductors, were 0.2 eV from measured ones on average, but both in gaps of over 3.5 eV were 0.8 too high; formation energies were 0.5 eV off for Schottky and Frenkel pairs, nearly all in halides, and a like calculation of neutral oxygen vacancies was 0.8 eV off."}, "caution": "Some of these results are doubtful; see the notes after them.", "structure": {"cell": {"a": 7.172}, "sites": [["Ca", "8c", 0.25, 0.25, 0.25], ["Ge", "4a", 0, 0, 0]], "relaxed_in": "r²SCAN", "starting_structure": "a calculated one from the Materials Project"}, "values": {"host_band_gap_eV": 1.03, "stable_charges": [2, 1, 0, -1], "transition_levels": [{"charges": "+2/+1", "above_valence_band_eV": 0.14, "below_conduction_band_eV": 0.89}, {"charges": "+1/0", "above_valence_band_eV": 0.42, "below_conduction_band_eV": 0.61}, {"charges": "0/-1", "above_valence_band_eV": 0.7, "below_conduction_band_eV": 0.33}], "formation_energy_with_fermi_level_at_valence_band_top_eV": {"+3": 1.53, "+2": 1.22, "+1": 1.36, "0": 1.77, "-1": 2.47}, "formation_energy_with_fermi_level_in_mid_gap_eV": 1.77, "growth_for_these_energies": {"favours_the_defect": "most", "chemical_potentials_from_elements_at_0_K_eV": {"Cr": 0.0, "Ca": -0.66}, "in_equilibrium_with": ["elemental Cr", "solid CaGe from the Materials Project"]}, "unpaired_electrons": {"+2": 2, "+1": 3, "0": 4, "-1": 5}, "capture_of_a_carrier": {"charge_before": 1, "captures": "electron", "zero_phonon_line_eV": 0.61, "relaxation_energy_eV": 0.17, "mean_phonon_energy_meV": 19, "huang_rhys_factor": 9.1, "classical_barrier_to_nonradiative_capture_eV": 0.29, "emission_peak_if_radiative_eV": 0.45, "emission_width_at_300_K_eV": 0.22}}, "ground_state": {"method": "r²SCAN", "program": "our DFT code", "energy_above_hull_meV_per_atom": 0, "magnetic_order": "none"}, "notes_on_the_results": {"notes": ["Charges from +4 to −2 were calculated, in a supercell of 48 atoms whose images lie 12.4 Å apart. There, at one mean-value k-point, away from Γ, VASP relaxed 41 defect structures with PBEsol, and then, with r²SCAN, the best at each charge that the defect held. A relaxation stops, often at its first step in the second functional, once it is predicted to gain under 4 meV more in the first or 8 meV in the second, and that gain is counted. One that runs out of steps may have up to 50 meV left. The size correction (after Kumagai and Oba) uses a static permittivity of 15.9.", "Aligned by the mean electrostatic potential, HSE06's valence-band top lies 0.20 eV below r²SCAN's, and its conduction-band bottom 0.02 eV above r²SCAN's, whose gap is 0.81 eV with the supercell's settings. Unless it is said below, a deep level stays put while those edges move, so its depth changes by that edge's shift.", "At a charge of +2, with two unpaired electrons and 79% of the atoms' spin on one Cr, it has 4 Ge at 2.82 to 2.84 Å and 6 Ca at 3.57 Å, where Ca had 4 Ge at 3.11 Å and 6 Ca at 3.59 Å. At a charge of +1, with three unpaired electrons and 85% of the atoms' spin on one Cr, it has 4 Ge at 2.92 Å and 6 Ca at 3.51 to 3.55 Å, where Ca had 4 Ge at 3.11 Å and 6 Ca at 3.59 Å. At a charge of 0, with four unpaired electrons and 90% of the atoms' spin on one Cr, it has 4 Ge at 3.00 Å and 6 Ca at 3.45 to 3.50 Å, where Ca had 4 Ge at 3.11 Å and 6 Ca at 3.59 Å. At a charge of −1, with five unpaired electrons and 93% of the atoms' spin on one Cr, it has 4 Ge at 3.06 to 3.09 Å and 6 Ca at 3.42 to 3.45 Å, where Ca had 4 Ge at 3.11 Å and 6 Ca at 3.59 Å.", "At a charge of +1 the defect can capture an electron from the conduction-band bottom, which frees 0.61 eV. The atoms then move, by 1.9 amu^½ Å in mass-weighted distance, and give 0.17 eV to phonons, so the emission peaks at 0.45 eV. Of that relaxation, 0.07 eV is the correction for the cell's size, mostly for the ions' polarisation beyond it. The motion and its forces are only those within the cell. By the forces that set off that motion, the phonons' mean energy is 19 meV, and so the Huang–Rhys factor is 9.1. That makes the band 0.13 eV wide at half its height in the cold, and 0.22 eV at 300 K. The two states' parabolas cross 0.29 eV up, which is the classical barrier to capture without light. Any error in HSE06's gap passes into these energies. Stiff modes rule the phonons' mean energy, so the Huang–Rhys factor is a lower bound. This isn't the light of a transition within Cr's own d or f shells, which wasn't calculated. In our tests in GaN, this method's emission peaks were 0.15 to 0.9 eV too low.", "Where Cr has a partly filled d or f shell, its levels are less sure, since r²SCAN misplaces such a shell. That near the valence-band top, and at so high a charge, (+2/+1) may not lie in the gap at all, given the error of the correction for the cell's size.", "With the Fermi level at the valence-band top, the formation energy is 2.87 eV at a charge of +4 and 7.22 eV at −2. By these runs those charges are never stable, and in a larger cell the defect may not keep them.", "At a charge of +3, where it isn't stable, the last carriers may be the band's own, which only so small a cell holds near the defect. The level (+2/+1) lies inside r²SCAN's own valence band, and would leave the gap if it moved with that edge to HSE06's. Only the nearest neighbours are listed, so longer bonds may be left out.", "The remaining notes are on the crystal's structure and ground state.", "At its size, the gap in r²SCAN is typically 20 to 40% too narrow, by our tests, and can be under half the real one."]}, "run_times": {"this_property": ["Our DFT code, r²SCAN single point (3 atoms, 5×5×5 k-mesh): 4 s on 4 vCPUs (Intel Xeon).", "Our DFT code, HSE06 single point with band energies (3 atoms, 6×6×6 k-mesh, bands at 2 k-points): 12 s on 16 vCPUs (Intel Xeon).", "Our DFT code, r²SCAN single point with band energies (3 atoms, 6×6×6 k-mesh, bands at 4 k-points): 5 s on 4 vCPUs (Intel Xeon).", "Our DFT code, r²SCAN DFPT Γ-point phonons, permittivity and Born charges with their ground state (3 atoms, 6×6×6 k-mesh, further k-points of its own for the field's response): 25 s on 4 vCPUs (Intel Xeon).", "pydefect, finite-size charge corrections, 43 runs: 1 to 3 s each on 4 vCPUs, summing to 99 s.", "Its runs, timed or not, include those on the perfect crystal, and any on an element, but not those behind its hull of competing phases."]}}